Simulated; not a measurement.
{"formula": "Tl2Te", "space_group": "C2/c", "property": "relaxed structure and ground state", "method": {"name": "PBE+D3", "program": "dft", "in_general": "The crystal is relaxed with density functional theory in a plane-wave PAW code, using PBE+D3, with spin. That is PBE, a GGA functional, with the D3(BJ) correction for dispersion forces. DFT starts from a learned potential's guess (PET-MAD or PET-OMat) where that lies near the starting structure, and from the starting structure too where the guess goes far. A few collinear magnetic orders are tried wherever a moment survives, and the relaxation keeps the starting symmetry unless such an order lowers it. All this is at 0 K, for perfectly ordered crystals, without zero-point energy, spin–orbit coupling or a Hubbard U.", "caveats": ["Spin–orbit coupling, which is left out, may narrow or close this gap. In our tests on 202 insulators with thallium, pooled over methods from PBE and r²SCAN to hybrids and G₀W₀, it took 0.15 eV off the gap in the median, and up to 1.0."]}, "values": {"volume_Å3_per_atom": 32.96, "density_g_per_cm3": 9.01, "formation_energy_eV_per_atom": -0.266, "band_gap_eV": 0.43, "least_direct_gap_eV": 0.52, "magnetic_order": "none"}, "structure": {"cell": {"a": 15.774, "b": 8.98, "c": 31.248, "beta": 100.56}, "sites": [["Tl", "8f", 0.0063, 0.2349, 0.1439], ["Tl", "8f", 0.0412, 0.2635, 0.8082], ["Tl", "8f", 0.0833, 0.0969, 0.5859], ["Tl", "8f", 0.0838, 0.414, 0.9298], ["Tl", "8f", 0.1049, 0.4376, 0.2396], ["Tl", "8f", 0.1332, 0.4742, 0.0375], ["Tl", "8f", 0.1454, 0.0791, 0.0008], ["Tl", "8f", 0.1472, 0.0498, 0.6957], ["Tl", "8f", 0.1966, 0.0939, 0.3123], ["Tl", "8f", 0.2125, 0.2385, 0.4383], ["Tl", "8f", 0.2186, 0.2361, 0.1206], ["Te", "4e", 0, 0.098, 0.25], ["Te", "8f", 0.033, 0.2428, 0.4829], ["Te", "8f", 0.1011, 0.4184, 0.63], ["Te", "8f", 0.1149, 0.0675, 0.8953], ["Te", "8f", 0.162, 0.4308, 0.3519], ["Te", "8f", 0.2322, 0.2548, 0.7741]], "relaxed_in": "PBE+D3", "starting_structure": "a measured one from the Crystallography Open Database", "before_relaxation": {"space_group": "C2/c", "cell": {"a": 15.662, "b": 8.987, "c": 31.196, "beta": 100.76}, "sites": [["Tl", "8f", 0.0086, 0.2388, 0.1425], ["Tl", "8f", 0.0395, 0.2594, 0.8078], ["Tl", "8f", 0.083, 0.0902, 0.5849], ["Tl", "8f", 0.083, 0.4103, 0.9298], ["Tl", "8f", 0.1055, 0.4425, 0.2383], ["Tl", "8f", 0.1348, 0.4749, 0.036], ["Tl", "8f", 0.1456, 0.0757, 0.0003], ["Tl", "8f", 0.1486, 0.0452, 0.695], ["Tl", "8f", 0.195, 0.0964, 0.3124], ["Tl", "8f", 0.2144, 0.2439, 0.4379], ["Tl", "8f", 0.2205, 0.2372, 0.1204], ["Te", "4e", 0, 0.0988, 0.25], ["Te", "8f", 0.0317, 0.2437, 0.4825], ["Te", "8f", 0.1048, 0.41, 0.6284], ["Te", "8f", 0.1131, 0.0634, 0.895], ["Te", "8f", 0.1584, 0.434, 0.3511], ["Te", "8f", 0.2307, 0.2498, 0.774]]}}, "measured": ["Measured at 293 K: a = 15.662 Å, b = 8.987 Å, c = 31.196 Å and β = 100.76° (Černý et al., Acta Crystallographica C, 2002; COD 2012689). The relaxed volume is 0.9% larger. In the measured cell, the relaxed fractional coordinates put every atom within 0.12 Å of its measured place."], "notes_on_the_results": {"notes": ["Relaxed Tl₂Te: space group C2/c, 66 atoms in the primitive cell, 32.96 Å³ per atom, 9.01 g/cm³", "Neighbours: Tl1 has 5 Te at 3.21 to 3.90 Å and 7 Tl at 3.56 to 4.01 Å [1 more Te at 4.44 Å]. Tl2 and Tl5 have 5 Te at 3.19 to 3.72 Å and 4 Tl at 3.49 to 3.69 Å. Tl3 and Tl10 have 3 Te at 3.18 to 3.43 Å and 6 Tl at 3.38 to 3.91 Å [more Te from 3.98 Å]. Tl4 has 5 Te at 3.16 to 3.88 Å and 8 Tl at 3.35 to 4.01 Å. Tl6 has 3 Te (1 at 3.17, 1 at 3.30 and 1 at 3.31 Å) and 4 Tl at 3.35 to 3.74 Å. Tl7 has 3 Te (1 at 3.24, 1 at 3.30 and 1 at 3.38 Å) and 4 Tl at 3.39 to 3.76 Å. Tl8 has 4 Te at 3.16 to 3.60 Å and 5 Tl at 3.42 to 3.81 Å [1 more Te at 3.89 Å]. Tl9 has 6 Te at 3.35 to 3.43 Å [TlTe₆ octahedron]. Tl11 has 4 Te at 3.24 to 3.65 Å and 4 Tl at 3.44 to 3.79 Å. Te1 has 10 Tl at 3.35 to 3.72 Å. Te2 has 10 Tl at 3.30 to 3.98 Å. Te3 has 8 Tl at 3.16 to 3.65 Å. Te4 and Te6 have 8 Tl at 3.16 to 3.47 Å. Te5 has 8 Tl at 3.18 to 3.60 Å.", "DFT ends in this structure both from the starting structure and from a learned potential's guess.", "Formation energy: −0.266 eV per atom, from hcp Tl (space group P6_3/mmc) and trigonal Te (space group P3_121).", "Magnetism: no moments survive from a start with parallel spins.", "Band gap (PBE+D3): 0.43 eV, indirect, from Γ to a point near k = (1, 0.07, 0). The least direct gap is 0.52 eV, at a point near k = (0, 0.05, 0). Spin–orbit coupling, which is left out, may narrow or close this gap. In our tests on 202 insulators with thallium, pooled over methods from PBE and r²SCAN to hybrids and G₀W₀, it took 0.15 eV off the gap in the median, and up to 1.0. Here k is in the reciprocal axes of the conventional cell."]}, "run_times": {"this_calculation": ["The learned potential PET-MAD, first guess at the structure, which DFT may not use (66 atoms): 12 s on 4 vCPUs (Intel Xeon).", "PBE+D3 single point, 2 runs (66 atoms, 9 k-points, spin-polarised): 2.2 min each on 16 vCPUs (Intel Xeon).", "PBE+D3 relaxation, 3 runs (66 atoms): from 39 s (25 k-points, 2 steps) to 3.0 min (12 k-points, 6 steps) on 16 vCPUs, summing to 4.9 min.", "PBE+D3 single point with band energies, 5 runs (66 atoms, 12 k-points): from 38 s to 3.1 min (both of those: bands at 15 k-points) on 16 vCPUs, summing to 8.2 min.", "s-dftd3, D3 dispersion energies at several volumes (66 atoms): 1 s on 4 vCPUs (Intel Xeon).", "Together these used 4.7 vCPU-hours."]}}